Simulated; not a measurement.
{"formula": "CaYbPBr", "space_group": "R3m", "property": "Bader charges", "method": {"name": "r²SCAN+rVV10, with Bader's analysis of the density", "program": "our DFT code", "known_error": "In our tests on over 100 crystals, our DFT code's and VASP's mean charges of an element differed by 0.01 e in the median, and by about 0.3 e at most, in perchlorates, where our DFT code's match a calculation with all the electrons."}, "notes": ["A Bader charge is not an oxidation state: in a salt it's usually smaller, and in an alloy it also counts how the atoms share the space.", "Our own script averages the atoms' charges, and gives any maximum of the density on a bond between two like atoms of a non-metal or metalloid to those atoms.", "Electrons between the atoms, as in an electride, count as an atom's unless the density has a maximum there.", "The values leave out spin–orbit coupling.", "The remaining notes are on the crystal's structure and ground state.", "r²SCAN binds trivalent Yb too weakly, by about 0.6 eV for each Yb atom beyond its usual error, and divalent YbCl₂ by 0.4, in our tests against measurement."], "caution": "The crystal's structure or ground state is in some doubt; see the notes after the results.", "structure": {"cell": {"a": 4.147, "c": 20.626}, "sites": [["Ca", "3a", 0, 0, 0], ["Yb", "3a", 0, 0, 0.4728], ["P", "3a", 0, 0, 0.7385], ["Br", "3a", 0, 0, 0.2354]], "relaxed_in": "r²SCAN+rVV10", "starting_structure": "a calculated one from the Open Quantum Materials Database"}, "values": {"mean_charges_e": {"Ca": 1.44, "Yb": 1.45, "P": -2.0, "Br": -0.89}, "mean_basin_volumes_Å3": {"Ca": 14.2, "Yb": 17.2, "P": 35.0, "Br": 35.9}}, "ground_state": {"method": "r²SCAN+rVV10", "program": "our DFT code", "energy_above_hull_meV_per_atom": 16, "magnetic_order": "none"}, "notes_on_the_results": {"notes": ["The remaining notes are on the crystal's structure and ground state.", "r²SCAN puts ytterbium's filled 4f states too high, which often closes a gap. In that functional the crystal's electrons nearly fill whole bands, so the real one may well be a semiconductor."]}, "run_times": {"this_property": ["Our DFT code, r²SCAN+rVV10 single point with Bader charges (4 atoms, 2,048 k-points): 46 s on 4 vCPUs (Intel Xeon)."]}}